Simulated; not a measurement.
{"formula": "Sr6Te5Se", "space_group": "C2/m", "property": "infrared spectrum", "method": {"name": "r²SCAN+rVV10, from the harmonic vibrations at Γ and the Born charges, with the response to a field in r²SCAN", "program": "dft", "known_error": "In our tests of r²SCAN on 200 measured infrared and Raman lines of 41 crystals, half of the frequencies were within 1.6% and nine in ten within 7%, soft ones worst, but no intensity was compared with a measurement."}, "notes": ["By symmetry, the optical modes are 7Ag + 8Bg, seen in Raman spectra alone; and 7Au + 11Bu, seen in infrared spectra alone.", "Only a few kinds of bond are examined in naming a mode's motion, so it may also stretch others.", "The lines are at their harmonic, transverse frequencies. Stability away from Γ wasn't calculated. Intensities are areas, averaged over directions and for a mole of the formula as it's written. A relative one has the largest as 100, and is null where symmetry forbids the line. Brackets give the direction of the field that is absorbed. Only the main shares of the kinetic energy are given.", "The values leave out spin–orbit coupling.", "The remaining notes are on the crystal's structure and ground state.", "The gap in r²SCAN+rVV10 is typically 20 to 30% too narrow, by our tests.", "With spin–orbit coupling a gap in r²SCAN+rVV10 is usually too narrow, so it needn't be nearer the real one than the gap without."], "caution": "Some of these results are doubtful; see the notes after them.", "values": {"infrared_active_lines": 18, "strongest_line_cm-1": 123, "its_intensity_km_per_mol": 362, "total_intensity_km_per_mol": 1966, "highest_polar_longitudinal_frequency_cm-1": 174, "lines": [{"frequency_cm-1": 66, "symmetry": "Bg", "relative_intensity": null, "raman_active": true, "kinetic_energy": "Te 59%, Sr 41%"}, {"frequency_cm-1": 70, "symmetry": "Bg", "relative_intensity": null, "raman_active": true, "kinetic_energy": "Te 57%, Sr 43%"}, {"frequency_cm-1": 72, "symmetry": "Bu (⊥ b)", "relative_intensity": 0, "raman_active": false, "kinetic_energy": "Te 62%, Sr 37%"}, {"frequency_cm-1": 72, "symmetry": "Ag", "relative_intensity": null, "raman_active": true, "kinetic_energy": "Te 56%, Sr 44%"}, {"frequency_cm-1": 75, "symmetry": "Bu (⊥ b)", "relative_intensity": 0, "raman_active": false, "kinetic_energy": "Te 57%, Sr 41%"}, {"frequency_cm-1": 76, "symmetry": "Bg", "relative_intensity": null, "raman_active": true, "kinetic_energy": "Te 58%, Sr 42%"}, {"frequency_cm-1": 77, "symmetry": "Au (∥ b)", "relative_intensity": 0, "raman_active": false, "kinetic_energy": "Te 56%, Sr 41%"}, {"frequency_cm-1": 83, "symmetry": "Bu (⊥ b)", "relative_intensity": 4, "raman_active": false, "kinetic_energy": "Sr 50%, Te 35%"}, {"frequency_cm-1": 92, "symmetry": "Au (∥ b)", "relative_intensity": 0, "raman_active": false, "kinetic_energy": "Te 88%"}, {"frequency_cm-1": 92, "symmetry": "Ag", "relative_intensity": null, "raman_active": true, "kinetic_energy": "Sr 84%, Te 16%"}, {"frequency_cm-1": 92, "symmetry": "Bu (⊥ b)", "relative_intensity": 2, "raman_active": false, "kinetic_energy": "Te 77%"}, {"frequency_cm-1": 93, "symmetry": "Bg", "relative_intensity": null, "raman_active": true, "kinetic_energy": "Sr 74%, Te 26%"}, {"frequency_cm-1": 99, "symmetry": "Ag", "relative_intensity": null, "raman_active": true, "kinetic_energy": "Te 81%, Sr 19%"}, {"frequency_cm-1": 99, "symmetry": "Bu (⊥ b)", "relative_intensity": 15, "raman_active": false, "kinetic_energy": "Te 62%, Sr 24%"}, {"frequency_cm-1": 101, "symmetry": "Bg", "relative_intensity": null, "raman_active": true, "kinetic_energy": "Te 92%"}, {"frequency_cm-1": 103, "symmetry": "Au (∥ b)", "relative_intensity": 16, "raman_active": false, "kinetic_energy": "Te 45%, Sr 43%"}, {"frequency_cm-1": 111, "symmetry": "Bg", "relative_intensity": null, "raman_active": true, "kinetic_energy": "Sr 74%, Te 26%", "motion": "stretches Sr–Te"}, {"frequency_cm-1": 111, "symmetry": "Ag", "relative_intensity": null, "raman_active": true, "kinetic_energy": "Sr 86%", "motion": "stretches Sr–Te"}, {"frequency_cm-1": 112, "symmetry": "Bu (⊥ b)", "relative_intensity": 25, "raman_active": false, "kinetic_energy": "Te 58%, Sr 35%"}, {"frequency_cm-1": 115, "symmetry": "Bu (⊥ b)", "relative_intensity": 8, "raman_active": false, "kinetic_energy": "Sr 39%, Se 32%, Te 29%"}, {"frequency_cm-1": 117, "symmetry": "Au (∥ b)", "relative_intensity": 10, "raman_active": false, "kinetic_energy": "Sr 47%, Se 45%", "motion": "stretches Sr–Se and Sr–Te"}, {"frequency_cm-1": 119, "symmetry": "Bu (⊥ b)", "relative_intensity": 61, "raman_active": false, "kinetic_energy": "Se 64%, Sr 22%", "motion": "stretches Sr–Se"}, {"frequency_cm-1": 122, "symmetry": "Au (∥ b)", "relative_intensity": 86, "raman_active": false, "kinetic_energy": "Sr 67%, Se 23%"}, {"frequency_cm-1": 123, "symmetry": "Bu (⊥ b)", "relative_intensity": 100, "raman_active": false, "kinetic_energy": "Sr 41%, Se 36%, Te 23%"}, {"frequency_cm-1": 128, "symmetry": "Ag", "relative_intensity": null, "raman_active": true, "kinetic_energy": "Sr 87%"}, {"frequency_cm-1": 129, "symmetry": "Bg", "relative_intensity": null, "raman_active": true, "kinetic_energy": "Sr 58%, Te 42%", "motion": "stretches Sr–Te"}, {"frequency_cm-1": 132, "symmetry": "Au (∥ b)", "relative_intensity": 44, "raman_active": false, "kinetic_energy": "Sr 81%, Te 19%", "motion": "stretches Sr–Te"}, {"frequency_cm-1": 133, "symmetry": "Bu (⊥ b)", "relative_intensity": 60, "raman_active": false, "kinetic_energy": "Sr 57%, Te 41%", "motion": "stretches Sr–Te"}, {"frequency_cm-1": 134, "symmetry": "Bu (⊥ b)", "relative_intensity": 86, "raman_active": false, "kinetic_energy": "Sr 62%, Te 38%", "motion": "stretches Sr–Te"}, {"frequency_cm-1": 136, "symmetry": "Au (∥ b)", "relative_intensity": 25, "raman_active": false, "kinetic_energy": "Sr 76%, Te 24%", "motion": "stretches Sr–Te"}, {"frequency_cm-1": 137, "symmetry": "Ag", "relative_intensity": null, "raman_active": true, "kinetic_energy": "Sr 79%, Te 21%", "motion": "stretches Sr–Te"}, {"frequency_cm-1": 137, "symmetry": "Bg", "relative_intensity": null, "raman_active": true, "kinetic_energy": "Sr 60%, Te 40%", "motion": "stretches Sr–Te"}, {"frequency_cm-1": 155, "symmetry": "Ag", "relative_intensity": null, "raman_active": true, "kinetic_energy": "Sr 99%", "motion": "stretches Sr–Te"}]}, "structure": {"cell": {"a": 8.083, "b": 13.996, "c": 8.078, "beta": 109.49}, "sites": [["Sr", "4i", 0.259, 0, 0.7451], ["Sr", "8j", 0.2429, 0.3385, 0.7443], ["Te", "2a", 0, 0, 0], ["Te", "4g", 0, 0.3309, 0], ["Te", "4h", 0, 0.1664, 0.5], ["Se", "2d", 0, 0.5, 0.5]], "relaxed_in": "r²SCAN+rVV10", "starting_structure": "a calculated one from the Alexandria database"}, "ground_state": {"method": "r²SCAN+rVV10", "program": "dft", "energy_above_hull_meV_per_atom": 11, "magnetic_order": "none"}, "notes_on_the_results": {"notes": ["The second strongest line, at 122 cm⁻¹, is 86% as strong as the strongest, so a small error could make them change places.", "The Born charges, as means over directions and each element's atoms, are 2.36 for Sr, −2.33 for Te and −2.51 for Se."]}, "run_times": {"this_property": ["r²SCAN+rVV10 finite-difference Γ-point phonons with their ground state (12 atoms, 36 k-points): 2.5 min on 16 vCPUs (Intel Xeon).", "r²SCAN DFPT permittivity and Born charges with their ground state (12 atoms, 36 k-points, further k-points of its own for the field's response): 31 s on 16 vCPUs (AMD EPYC).", "Together these used 47 vCPU-minutes."]}}